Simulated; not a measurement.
{"formula": "Ho6Zn23", "space_group": "Fm-3m", "property": "Raman spectrum", "method": {"name": "harmonic modes at Γ, from force constants by perturbation theory in r²SCAN", "program": "Our DFT code, with our own scripts for the modes and their symmetries", "known_error": "In our tests on 8 metals, half of 23 measured Raman lines were met within 2.1%, but three were 13 to 15% off."}, "notes": ["The lines' areas aren't calculated.", "The k-points can move a metal's low modes far: in our tests a denser mesh raised one by half in one metal, and made a large imaginary one real in another.", "Our tests of these vibrations against measurement had no crystal with a partly filled 4f shell in the core.", "The remaining notes are on the crystal's structure and ground state.", "Ho is calculated as trivalent, with its 4f electrons held in the core, so their moment and levels are left out. Its PAW file is pslibrary's, regenerated with an added f projector that was set by agreement with VASP."], "caution": "Some of these results are doubtful; see the notes after them.", "structure": {"cell": {"a": 12.497}, "sites": [["Ho", "24e", 0.293, 0, 0], ["Zn", "4a", 0, 0, 0], ["Zn", "24d", 0, 0.25, 0.25], ["Zn", "32f", 0.1233, 0.1233, 0.1233], ["Zn", "32f", 0.3281, 0.3281, 0.3281]], "relaxed_in": "r²SCAN", "starting_structure": "a calculated one from the Materials Project"}, "values": {"lines_allowed_by_symmetry": 11, "strongest_line_cm-1": null, "strongest_line_percent_of_area": null, "strongest_line_efficiency_1e-9_per_cm_per_sr": null, "total_efficiency_1e-9_per_cm_per_sr": null, "lines": [{"frequency_cm-1": 51, "symmetry": "Eg", "kinetic_energy_and_motion": "Ho 79%, Zn 21%"}, {"frequency_cm-1": 90, "symmetry": "T2g", "kinetic_energy_and_motion": "Ho 56%, Zn 44%"}, {"frequency_cm-1": 96, "symmetry": "A1g", "kinetic_energy_and_motion": "Ho 91%"}, {"frequency_cm-1": 113, "symmetry": "T2g", "kinetic_energy_and_motion": "Zn 95%"}, {"frequency_cm-1": 128, "symmetry": "T2g", "kinetic_energy_and_motion": "Zn 85%"}, {"frequency_cm-1": 135, "symmetry": "A1g", "kinetic_energy_and_motion": "Zn 92%"}, {"frequency_cm-1": 140, "symmetry": "Eg", "kinetic_energy_and_motion": "Zn 79%, Ho 21%"}, {"frequency_cm-1": 145, "symmetry": "T2g", "kinetic_energy_and_motion": "Zn 77%, Ho 23%"}, {"frequency_cm-1": 173, "symmetry": "A1g", "kinetic_energy_and_motion": "Zn 99%"}, {"frequency_cm-1": 183, "symmetry": "Eg", "kinetic_energy_and_motion": "Zn 100%"}, {"frequency_cm-1": 185, "symmetry": "T2g", "kinetic_energy_and_motion": "Zn 99%"}], "optical_modes_by_where_symmetry_allows_them": {"Raman": "3A1g + 3Eg + 5T2g", "infrared": "9T1u", "neither Raman nor infrared": "3A2u + 3Eu + 3T1g + 5T2u"}}, "ground_state": {"method": "r²SCAN", "program": "our DFT code", "energy_above_hull_meV_per_atom": 17, "magnetic_order_without_4f_moments": "none"}, "notes_on_the_results": {"notes": ["In r²SCAN the crystal has no gap, so any laser would be in resonance.", "A separate calculation of its harmonic spectrum, by frozen waves, found no imaginary mode at its own wavevectors."]}, "run_times": {"this_property": ["Our DFT code, r²SCAN DFPT Γ-point phonons with their ground state (29 atoms, 6×6×6 k-mesh): 90 min on 16 vCPUs (Intel Xeon)."]}}